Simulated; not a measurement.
{"formula": "Ca4P2O", "space_group": "I4/mmm", "property": "large polarons", "method": {"name": "r²SCAN, by Fröhlich's model and Feynman's solution of it, from the band masses, the Born charges and the vibrations at Γ", "program": "dft", "known_error": "In our tests on six simple semiconductors and halides, the electrons' coupling lay within 20% of the value that follows from measurements in five (listed by Devreese, arXiv:cond-mat/0004497) and was half of it in CuCl (whose measured phonon we took from memory), and holes, edges of d or f bands and compounds of Pb, Bi or Po weren't tested."}, "notes": ["Masses are in electron masses, at the polar phonons' energy from each band edge, and α is the Fröhlich coupling. The model leaves out short-range forces, which can trap a carrier whatever its α.", "Here k is in the reciprocal vectors of the cell that is given.", "The remaining notes are on the crystal's structure and ground state.", "The gap in r²SCAN is typically 20 to 30% too narrow, by our tests."], "values": {"electron_frohlich_coupling": 1.31, "electron_polaron_binding_meV": 51, "electron_polaron_mass_m_e": 0.42, "hole_frohlich_coupling": 2.01, "hole_polaron_binding_meV": 78, "hole_polaron_mass_m_e": 1.3, "mean_longitudinal_polar_phonon_meV": 38}, "structure": {"cell": {"a": 4.486, "c": 15.042}, "sites": [["Ca", "4c", 0, 0.5, 0], ["Ca", "4e", 0, 0, 0.1732], ["P", "4e", 0, 0, 0.3639], ["O", "2a", 0, 0, 0]], "relaxed_in": "r²SCAN", "starting_structure": "a calculated one from the Materials Project"}, "ground_state": {"method": "r²SCAN", "program": "dft", "energy_above_hull_meV_per_atom": 0, "magnetic_order": "none"}, "notes_on_the_results": {"notes": ["ε∞ is 6.49 and ε₀ is 25.1, and 1/ε∞ − 1/ε₀, as a mean over directions, is 0.114. The longitudinal polar modes that screen most lie between 24 and 62 meV.", "Electrons, at the zone-boundary point k = (0, 0, 1): the conductivity mass is 0.32, and α uses ⟨√m⟩² = 0.36. Summed over the polar modes, α is 1.31, and with a mean phonon of 38 meV the length √(ħ/2mω) is 16.7 Å. The polaron is bound by 50.8 meV, and its mass is 0.42. With the band's anisotropy, the coupling is taken to add to the polaron's mass as α = 1.47 would in a round band. By direction and band, the masses run from about 0.24 to 0.99 or more, so one mass stands for them only roughly.", "Holes, at Γ: the conductivity mass is 0.72, and α uses ⟨√m⟩² = 0.84. Summed over the polar modes, α is 2.01, and with a mean phonon of 38 meV the length √(ħ/2mω) is 10.9 Å. The polaron is bound by 78.3 meV, and its mass is 1.3. With the band's anisotropy, the coupling is taken to add to the polaron's mass as α = 2.76 would in a round band. By direction and band, the masses run from about 0.25 to 1.8 or more, so one mass stands for them only roughly."]}, "run_times": {"this_property": ["r²SCAN DFPT Γ-point phonons, permittivity and Born charges with their ground state (7 atoms, 100 k-points, 240-point k-mesh for the field's response in a reduced basis): 2.4 min on 16 vCPUs (AMD EPYC).", "r²SCAN single point with band energies, 2 runs (7 atoms, 75 k-points, bands at 49 k-points): 3 to 4 s each on 4 vCPUs (AMD EPYC).", "Together these used 38 vCPU-minutes."]}}